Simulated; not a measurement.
{"formula": "La7AsS5", "space_group": "Cmcm", "property": "orbital make-up of the electronic states", "method": {"name": "r²SCAN+rVV10, with Löwdin's projections of the states", "program": "our DFT code", "known_error": "In our tests on 61 crystals, our DFT code and VASP agreed within 0.05 eV on a centre and 1 point on a share nine times in ten, but another choice of orbitals often changes a share by 10 to 60% of itself, and typically moves a centre by 0.1 eV, or by 0.3 for an early metal's d and 0.7 for a metal's p."}, "notes": ["Our DFT code projects the states on free atoms' orbitals, made orthogonal by Löwdin's method, and our own script averages over energy, so counts and shares are approximate.", "A shell's centre is the mean energy of the middle 80% of its filled states, over all its element's atoms, and its marks are the means around their 10% and 90% points. Its count includes its share of the bonds, so a formally empty shell has one too.", "Energies are from the Fermi level, and states are counted down to −12 eV, or −17 for La 5d, As 4s, As 4p and S 3p. A shell may have gaps between its marks, so its centre is a mean and needn't be a level. Weight in a distant band can pull a mark far out, and the centre too.", "Densities of states are of both spins, and are converged to about 5%, except beside narrow peaks and in dips. Those at the Fermi level are averaged over about 0.1 eV, so beside a steep edge they take in its tail.", "The rest of the states lies in shells that aren't named, such as most elements' outer s, or in no orbital, as between the atoms. Most metals' empty p shells aren't projected on, so their neighbours' counts and shares take in part of that weight.", "The d shell of La is wide enough to take in part of the neighbours' states, so its weight in the filled states and at the Fermi level can be too high.", "The f shell of La is empty in the free atom, so its count is mixed in from other states, and its weight in the filled states and at the Fermi level depends much on the projection."], "structure": {"cell": {"a": 4.153, "b": 13.723, "c": 24.184}, "sites": [["La", "4c", 0, 0.4694, 0.25], ["La", "8f", 0, 0.0928, 0.6138], ["La", "8f", 0, 0.1886, 0.1824], ["La", "8f", 0, 0.3626, 0.5363], ["As", "4c", 0, 0.8119, 0.25], ["S", "4a", 0, 0, 0], ["S", "8f", 0, 0.2726, 0.0731], ["S", "8f", 0, 0.4503, 0.6427]], "relaxed_in": "r²SCAN+rVV10", "starting_structure": "a calculated one from the Alexandria database"}, "values": {"filled_shells": {"La 5d": {"electrons_per_atom": 2.1, "centre_eV": null, "lower_mark_eV": null, "upper_mark_eV": -0.3}, "La 4f": {"electrons_per_atom": 0.2, "centre_eV": -2.34, "lower_mark_eV": -4.9, "upper_mark_eV": -0.2}, "As 4s": {"electrons_per_atom": 1.5, "centre_eV": -10.68, "lower_mark_eV": -10.7, "upper_mark_eV": -10.6}, "As 4p": {"electrons_per_atom": 3.7, "centre_eV": -2.81, "lower_mark_eV": -3.3, "upper_mark_eV": -2.3}, "S 3p": {"electrons_per_atom": 4.4, "centre_eV": -4.61, "lower_mark_eV": -5.4, "upper_mark_eV": -3.9}}, "states_at_the_fermi_level_per_eV_per_atom": 0.5, "mean_states_per_eV_per_atom_in_ranges_from_the_fermi_level": {"−1.5 to 0 eV": 0.41, "−0.3 to 0 eV": 0.48, "0 to 0.3 eV": 0.59, "0 to 1.5 eV": 0.94}, "shares_at_the_fermi_level_percent": {"La 5d": 74, "La 4f": 14, "S 3p": 4, "As 4p": 1, "the rest": 7}, "states_at_the_fermi_level_per_eV_per_atom_of_its_element": {"La 5d": 0.7, "La 4f": 0.13, "As 4s": 0.007, "As 4p": 0.072, "S 3p": 0.048}}, "ground_state": {"method": "r²SCAN+rVV10", "program": "our DFT code", "energy_above_hull_meV_per_atom": 49, "magnetic_order": "none"}, "notes_on_the_results": {"notes": ["Part of La 5d lies far down, among the s bands, which pull its lower mark down to −8.4 eV, and can pull its centre too, which comes out at −2.82 eV, so neither is given as a value.", "Within 1.5 eV of the Fermi level the density of states, per eV and atom and averaged over about 0.1 eV, is highest (2.37) at the upper end of that range. Within 1.5 eV of the Fermi level it is lowest (0.086) at the lower end of that range."]}, "run_times": {"this_property": ["Our DFT code, r²SCAN+rVV10 single point with density of states (26 atoms, 243 k-points, 867-point k-mesh for the density of states): 2.6 min on 16 vCPUs (AMD EPYC)."]}}